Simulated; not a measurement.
{"formula": "PdCrO2", "space_group": "R-3m", "property": "phonon spectrum", "method": {"name": "harmonic phonons by finite displacements in r²SCAN+U", "program": "The DFT code for the forces and phonopy 4.13 for the interpolation, with our own scripts for the force constants and sums", "known_error": "In our tests on crystals that r²SCAN makes magnetic metals, the highest optical frequency at Γ, without any longitudinal shift, was typically 4% from the measured one and at worst 19% (12 crystals), but it gave a stable ferromagnet (hcp Co) a large imaginary mode in two programs."}, "notes": ["The force constants are from frozen waves at 10 distinct wavevectors, on a superlattice that is at least 11 Å across.", "In its magnetic state the force constants repeat in a cell 2 times the primitive one, in which modes are counted.", "The electrons are smeared by 0.15 eV, which weakens any anomaly that comes from the Fermi surface.", "The modes are counted in a larger cell than the crystal's primitive one, and each wave holds several of the crystal's own. So Γ, the zone's boundary and a wave that doubles the cell are here the larger cell's, and no frequency counts as the crystal's value at one of those.", "The sums over the modes are given whether or not the crystal survives to each temperature, and leave out anharmonicity, thermal expansion, the electrons' part and the spins' part.", "The k-points can move a metal's low modes far: in our tests a denser mesh raised one by half in one metal, and made a large imaginary one real in another.", "An instability that the Fermi surface causes between the calculated wavevectors could be missed, as could a weak one to a uniform strain.", "The Debye temperature is that of a Debye spectrum with the same mean frequency, and can lie far from the usual one, which rests on the sound waves.", "Wavevectors q are in the reciprocal axes of the conventional cell.", "The remaining notes are on the crystal's structure and ground state.", "A non-collinear magnetic order, of which none was calculated, may be lower.", "r²SCAN+U can choose the wrong magnetic order, or give one to a crystal that really has none."], "caution": "Some of these results are doubtful; see the notes after them.", "values": {"has_imaginary_modes": false, "highest_frequency_cm-1": 711, "dispersion_in_the_larger_cell_cm-1": {"(ζ, 0, 0)": {"ζ = 0": [0, 0, 0, 109, 134, 155, 156, 184, 248, 269, 325, 429, 464, 475, 478, 526, 534, 539, 540, 542, 629, 656, 664, 695], "ζ = 3/8*": [105, 114, 140, 142, 157, 195, 222, 248, 253, 275, 368, 393, 479, 485, 488, 508, 518, 525, 562, 589, 634, 638, 657, 664], "ζ = 3/4*": [105, 107, 116, 140, 160, 168, 173, 253, 258, 290, 300, 375, 467, 496, 501, 509, 513, 532, 579, 583, 622, 656, 659, 679], "ζ = 9/8*": [71, 94, 113, 135, 139, 140, 178, 195, 249, 261, 284, 399, 480, 489, 500, 511, 524, 525, 547, 561, 632, 661, 670, 698], "ζ = 3/2": [109, 109, 136, 136, 180, 180, 238, 238, 268, 268, 419, 419, 465, 465, 526, 526, 535, 535, 544, 544, 632, 632, 651, 651]}, "(ζ, ζ, 0)": {"ζ = 0": [0, 0, 0, 109, 134, 155, 156, 184, 248, 269, 325, 429, 464, 475, 478, 526, 534, 539, 540, 542, 629, 656, 664, 695], "ζ = 1/6*": [89, 104, 117, 120, 129, 170, 204, 219, 260, 291, 310, 316, 478, 486, 494, 509, 524, 529, 584, 603, 634, 646, 670, 672], "ζ = 1/4*": [105, 107, 116, 140, 160, 168, 173, 253, 258, 290, 300, 375, 467, 496, 501, 509, 513, 532, 579, 583, 622, 656, 659, 679], "ζ = 1/3*": [103, 120, 121, 130, 164, 194, 203, 247, 257, 304, 348, 361, 458, 488, 510, 519, 527, 535, 569, 584, 626, 641, 647, 671], "ζ = 1/2": [109, 109, 136, 136, 180, 180, 238, 238, 268, 268, 419, 419, 465, 465, 526, 526, 535, 535, 544, 544, 632, 632, 651, 651]}, "(0, 0, ζ)": {"ζ = 0": [0, 0, 0, 109, 134, 155, 156, 184, 248, 269, 325, 429, 464, 475, 478, 526, 534, 539, 540, 542, 629, 656, 664, 695], "ζ = 3/8*": [18, 18, 62, 110, 136, 150, 150, 185, 247, 266, 319, 427, 467, 477, 480, 519, 532, 537, 539, 547, 629, 658, 667, 697], "ζ = 3/4*": [37, 37, 111, 120, 135, 135, 142, 189, 243, 260, 302, 422, 475, 484, 487, 509, 526, 529, 533, 553, 630, 663, 675, 703], "ζ = 9/8*": [56, 56, 112, 116, 116, 148, 169, 196, 240, 250, 279, 418, 487, 493, 494, 503, 518, 519, 524, 557, 630, 668, 683, 709], "ζ = 3/2": [68, 68, 103, 103, 113, 150, 193, 200, 238, 245, 263, 416, 494, 496, 500, 506, 510, 511, 518, 557, 631, 669, 686, 711]}}, "density_of_states": {"bin_width_cm-1": 40, "percent_of_modes": [0, 1, 10, 9, 7, 3, 9, 4, 2, 3, 1, 5, 13, 9, 7, 5, 10, 2]}, "mean_frequency_cm-1": 384, "mean_frequency_by_element_cm-1": {"Pd": 156, "Cr": 325, "O": 527}, "debye_temperature_of_the_mean_frequency_K": 736, "widest_gap_cm-1": 28, "branch_groups": [{"branches": 12, "range_cm-1": [0, 429], "kinetic_energy_percent": {"Pd": 49, "Cr": 39, "O": 12}}, {"branches": 8, "range_cm-1": [457, 607], "kinetic_energy_percent": {"O": 86, "Cr": 13}}, {"branches": 4, "range_cm-1": [619, 711], "kinetic_energy_percent": {"O": 93}}], "zero_point_energy_meV_per_atom": 71.4, "vibrational_free_energy_meV_per_atom": {"50 K": 71, "100 K": 70, "200 K": 62, "298 K": 47, "600 K": -34, "1000 K": -197}, "vibrational_entropy_J_per_K_mol_atoms": {"50 K": 1.1, "100 K": 4.3, "200 K": 11.5, "298 K": 18.0, "600 K": 32.6, "1000 K": 44.7}, "isochoric_heat_capacity_J_per_K_mol_atoms": {"50 K": 2.7, "100 K": 7.1, "200 K": 14.0, "298 K": 18.3, "600 K": 22.9, "1000 K": 24.2}, "isochoric_specific_heat_at_298_K_J_per_g_K": 0.385, "mean_on_site_force_constant_N_per_m": {"Pd": 204, "Cr": 381, "O": 278}, "rms_displacement_along_one_axis_at_298_K_Å": {"Pd": 0.07, "Cr": 0.057, "O": 0.066}, "rms_displacement_along_one_axis_at_0_K_Å": {"Pd": 0.035, "Cr": 0.035, "O": 0.048}, "rms_displacement_by_axis_at_298_K_Å": {"Pd": {"c": 0.054, "perpendicular to c": 0.076}, "Cr": {"c": 0.058, "perpendicular to c": 0.057}, "O": {"c": 0.06, "perpendicular to c": 0.069}}}, "structure": {"cell": {"a": 2.929, "c": 18.145}, "sites": [["Pd", "3a", 0, 0, 0], ["Cr", "3b", 0, 0, 0.5], ["O", "6c", 0, 0, 0.1106]], "relaxed_in": "r²SCAN+U (U = 1 eV on Cr)", "starting_structure": "a calculated one from the Materials Project"}, "ground_state": {"method": "r²SCAN+U", "program": "dft", "energy_above_hull_meV_per_atom": 0, "magnetic_order": "antiferromagnetic"}, "notes_on_the_results": {"notes": ["At Γ the optical modes are at 109, 134, 155, 156, 184, 248, 269, 325, 429, 464, 475, 478, 526, 534, 539, 541, 542, 629, 656, 664 and 695 cm⁻¹.", "On the zone's boundary, where a wave doubles the cell, the lowest mode at each point is 68 cm⁻¹ at q = (0, 0, 3/2), 86 cm⁻¹ at q = (0, 1/4, 1/2), 103 cm⁻¹ at q = (1/4, 1/4, 0), 105 cm⁻¹ at q = (1/4, 0, 1), 109 cm⁻¹ at q = (0, 1/2, 1), 113 cm⁻¹ at q = (1/4, 1/4, 3/2) and 114 cm⁻¹ at q = (1/2, 0, 1/2). The softest has 65% of its kinetic energy on Cr and 35% on O, and moves the atoms mostly perpendicular to c.", "It's calculated as a metal, without LO–TO splitting, so if the real crystal has a gap, the top of each band of modes may be too low.", "The forces are those of its calculated antiferromagnetic order at 0 K.", "The dispersion's lines are in the reciprocal axes of the conventional cell, and run from Γ up to the wave that doubles the cell in which modes are counted, so each point also has the modes that are folded onto it. A point with * is interpolated, which is least sure for the lowest branches, and can make a real mode imaginary. The moments make some equivalent directions unlike. Each line is only one of those, and its indices don't say which.", "The remaining notes are on the crystal's structure and ground state.", "In its magnetic order, a distortion strains the crystal by up to 0.4% and shifts atoms by up to 0.02 Å, which is averaged out in the structure that is given.", "The crystal comes out as a metal with its U, which suits insulators: a U favours moments, and an order of charges or orbitals that would open a gap can be missed."]}, "run_times": {"this_property": ["r²SCAN+U single point, 83 runs (spin-polarised): from 37 s (16 atoms, 560 k-points) to 26 min (64 atoms, 140 k-points) on 16 vCPUs, summing to 6.8 h.", "phonopy, phonon spectrum and thermal properties from given force constants (8 atoms): 2 s on 4 vCPUs (Intel Xeon).", "phonopy, phonon density of states from given force constants (8 atoms): 3 s on 4 vCPUs (Intel Xeon).", "phonopy, phonon dispersion from given force constants (8 atoms): 3 s on 4 vCPUs (Intel Xeon).", "Together these used 109 vCPU-hours."]}}